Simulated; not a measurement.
{"formula": "CsH2PO4", "space_group": "P2_1/c", "property": "spin–orbit splittings at the band edges", "method": {"name": "r²SCAN with spin–orbit coupling", "program": "dft", "known_error": "In our tests on 11 semiconductors with no atom heavier than tellurium, r²SCAN's split-off energies were typically 5% under the measured ones (in Carrier and Wei, arXiv:cond-mat/0403409), while its gaps are usually too narrow, and its spin splittings have had only one test against measurement (Sakano et al., arXiv:1205.3005)."}, "notes": ["The bands, and so the gap, were made self-consistent with spin–orbit coupling, with no atom moved.", "The crystal has an inversion, which with time reversal keeps every level twofold, so no band's spins are split.", "Coordinates of k are in the reciprocal axes of the conventional cell.", "The remaining notes are on the crystal's structure and ground state.", "The gap in r²SCAN is typically 20 to 30% too narrow, by our tests."], "values": {"r²SCAN_gap_without_the_coupling_eV": 5.97, "r²SCAN_gap_with_the_coupling_eV": 5.97, "valence_top_at": "zone-boundary point k = (0.5, 0, 0)", "conduction_bottom_at": "Γ", "valence_spin_splitting_meV": 0, "valence_spin_splitting_coefficient_α_eV_Å": 0, "conduction_spin_splitting_meV": 0, "conduction_spin_splitting_coefficient_α_eV_Å": 0}, "structure": {"cell": {"a": 4.917, "b": 6.309, "c": 15.835, "beta": 107.21}, "sites": [["Cs", "4e", 0.2416, 0.2482, 0.3826], ["H", "4e", 0.1772, 0.7425, 0.4271], ["H", "4e", 0.4581, 0.0178, 0.7361], ["P", "4e", 0.2902, 0.236, 0.1311], ["O", "4e", 0.0002, 0.2458, 0.054], ["O", "4e", 0.2817, 0.0525, 0.6841], ["O", "4e", 0.2916, 0.0448, 0.1891], ["O", "4e", 0.4756, 0.7433, 0.412]], "relaxed_in": "r²SCAN", "starting_structure": "a calculated one from the Materials Project"}, "ground_state": {"method": "r²SCAN", "program": "dft", "energy_above_hull_meV_per_atom": 0, "magnetic_order": "none"}, "notes_on_the_results": {"notes": ["Without the coupling, neither edge is a threefold level that lies clear of the other bands, so no split-off energy is given."]}, "run_times": {"this_property": ["r²SCAN+SOC single point with band energies (32 atoms, 24 k-points, with a search for the band edges over many further k-points): 15 s on 16 vCPUs (AMD EPYC)."]}}